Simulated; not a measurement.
{"formula": "Sc3Ag2C", "space_group": "Cmmm", "property": "relaxed structure and formation energy", "method": {"name": "r²SCAN", "program": "dft", "known_error": "On alloys and other crystals with few anions or none in our tests, it missed measured formation enthalpies by 0.05 eV per atom and volumes by 1.5% on average. Its competing phases and elements may have used any of our builds. Put on one zero, their energies agreed within 0.13 meV per atom in nine of ten, but about one magnetic run in fifty ended in another state."}, "notes": ["A learned potential took the relaxation's first steps, and DFT finished it. No distortion of lower symmetry was looked for, except any that an order of spins or orbitals brings, so the crystal may be unstable against one.", "The hull is built from a list of measured and predicted phases of these elements, in the same method. Most of those were relaxed by a learned potential and then loosely by DFT, which in a few left the potential's cell as it was.", "In our tests the cohesive energies of 22 transition metals missed by 0.4 eV per atom on average, and a compound carries its elements' errors in proportion.", "The states at the Fermi level are averaged over about 0.1 eV.", "A label such as Sc1 counts that element's sites, in the structure's order.", "The formation energy is relative to hcp Sc (ferromagnetic in r²SCAN, unlike the real metal; the moments lower that metal by about 40 meV per Sc atom), fcc Ag and graphite.", "Our list of phases has no other structure of this formula, so none was compared.", "r²SCAN can give a metal moments that are too large, or that the real one lacks, and can choose the wrong order."], "values": {"formation_energy_eV_per_atom": -0.364, "energy_above_hull_meV_per_atom": 72, "cohesive_energy_eV_per_atom": 4.6, "band_gap_eV": 0.0, "states_at_fermi_level_per_eV_per_atom": 0.75, "unenhanced_sommerfeld_coefficient_mJ_per_K2_per_mol_of_atoms": 1.78, "density_g_per_cm3": 5.6, "volume_Å3_per_atom": 17.92, "magnetic_order": "ferromagnetic", "kind_of_order_is_decided_in_this_method": true, "net_moment_μB_per_formula_unit": 1.05, "dimensions_of_bonding": 3, "is_polar": false, "nearest_neighbours_Å": {"Sc–C": 2.28, "Ag–Ag": 2.71}, "neighbours": {"Sc1": "2 C at 2.35 Å (180° apart), 2 Ag at 2.79 Å and 10 Sc (8 at 3.28 and 2 at 3.29 Å)", "Sc2": "2 C at 2.28 Å (92° apart), 6 Ag (2 at 3.05 and 4 at 3.12 Å) and 7 Sc (1 at 3.16, 4 at 3.28 and 2 at 3.29 Å)", "Ag": "4 Ag (2 at 2.71 and 2 at 3.29 Å) and 7 Sc (1 at 2.79, 2 at 3.05 and 4 at 3.12 Å)", "C": "6 Sc (4 at 2.28 and 2 at 2.35 Å) [CSc₆ octahedron]"}, "lowest_mixture_of_other_formulas": [{"formula": "ScAg2", "space_group": "I4/mmm", "share_of_atoms": 0.5, "formation_energy_eV_per_atom": -0.292, "structure_is_from": "the Materials Project"}, {"formula": "Sc2C", "space_group": "R-3m", "share_of_atoms": 0.5, "formation_energy_eV_per_atom": -0.579, "structure_is_by_analogy": true}], "energy_above_that_mixture_meV_per_atom": 72}, "structure": {"cell": {"a": 4.707, "b": 13.884, "c": 3.29}, "sites": [["Sc", "2a", 0, 0, 0], ["Sc", "4j", 0, 0.3861, 0.5], ["Ag", "4i", 0, 0.2013, 0], ["C", "2b", 0.5, 0, 0]], "relaxed_in": "r²SCAN", "before_relaxation": {"source": "a calculated one from the Alexandria database", "space_group": "Cmmm", "cell": {"a": 4.72, "b": 14.037, "c": 3.305}, "sites": [["Sc", "2a", 0, 0, 0], ["Sc", "4j", 0, 0.3872, 0.5], ["Ag", "4i", 0, 0.2002, 0], ["C", "2b", 0.5, 0, 0]]}}, "run_times": {"relaxation_and_ground_state": ["The learned potential PET-MAD, first guess at the structure, which DFT may not use (6 atoms): 10 s on 4 vCPUs (AMD EPYC).", "r²SCAN single point, 8 runs: from 9 s (6 atoms, 288 k-points, light settings) to 64 s (12 atoms, 144 k-points, spin-polarised, light settings) on 4 vCPUs (Intel Xeon), summing to 4.8 min.", "r²SCAN single point, 4 runs (spin-polarised): from 9 s to 28 s (both of those: 12 atoms, 144 k-points, light settings) on 16 vCPUs, summing to 75 s.", "r²SCAN relaxation, 2 runs (spin-polarised): 17 s (12 atoms, 168 k-points, 5 steps) and 19 s (6 atoms, 360 k-points, 7 steps) on 16 vCPUs.", "r²SCAN single point with band energies (6 atoms, 864 k-points, bands at 318 k-points, spin-polarised): 37 s on 16 vCPUs (Intel Xeon).", "Together these used 59 vCPU-minutes."]}}